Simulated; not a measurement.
{"series": "Al in place of Ru at the asymmetric 52.2° boundary (3 -4 0)/(2 -11 10) (Σ75) of RuAl (CsCl type)", "what_changes": "the coverage", "about": "These values are gathered from the members' own records, and the series may have further members that aren't given here. A pair of members is compared in the methods that have both. The methods disagree on it if two put it in opposite orders, each by more than any stated margin, and it's otherwise too close to tell if one is within that margin. Signs are counted likewise. A percentage is null where the mean size is within the margin. Agreement between methods doesn't show that they're right.", "quantities": [{"quantity": "the added specific resistance at 300 K, in fΩ m²", "methods_and_checks": ["Plane-wave DFT, of one flat boundary in a small repeat, which r²SCAN relaxed from learned potentials' proposals. Clean, it has about 1.3 fΩ m² in r²SCAN. A resistance is from the Landauer transmission, and leaves out the perfect crystals' ballistic one. We found no usable measurement of what a known amount of an impurity adds to a boundary's resistance. On elemental metals' clean boundaries this method missed its lab check, as in earlier studies, since real polycrystals resisted up to several times as much. These energies haven't been compared with measurements."], "members": [{"member": "1.5 per nm²", "note": "The added resistance includes any change of the host's own form, which wasn't told apart from the guests' effect.", "r²SCAN": 0.191, "PBEsol": 0.17, "LAK": 0.219}, {"member": "3.0 per nm²", "note": "The added resistance includes any change of the host's own form, which wasn't told apart from the guests' effect.", "r²SCAN": 0.72, "PBEsol": 0.69, "LAK": 0.77}, {"member": "5.99 per nm²", "note": "The added resistance includes any change of the host's own form, which wasn't told apart from the guests' effect. Fewer than two of the independent searches ended on a form that r²SCAN puts within 0.03 J/m² of this one, so a lower one may well exist. The disturbed atoms spread over 12 Å, which leaves on average only 5 Å of undisturbed crystal between one boundary and the next, so thicker grains may give other values. In PBEsol: a crystal's potential in the slab strays from its bulk's by over 0.15 eV somewhere, so the slab may be too short.", "r²SCAN": 1.36, "PBEsol": 1.34, "LAK": 1.39}], "agreement": {"margin": 0.02, "all methods": {"on_each_member's_sign": {"agree": 3, "disagree": 0}, "on_each_pair's_order": {"agree": 3, "disagree": 0}}, "PBEsol against r²SCAN": {"on_each_member's_sign": {"agree": 3, "disagree": 0}, "on_each_pair's_order": {"agree": 3, "disagree": 0}, "mean_difference": -0.0237, "mean_absolute_difference_as_percent_of_the_mean_size": 3.1, "mean_absolute_difference_in_changes_between_members_as_percent_of_their_mean_size": 0.9}, "LAK against r²SCAN": {"on_each_member's_sign": {"agree": 3, "disagree": 0}, "on_each_pair's_order": {"agree": 3, "disagree": 0}, "mean_difference": 0.036, "mean_absolute_difference_as_percent_of_the_mean_size": 4.8, "mean_absolute_difference_in_changes_between_members_as_percent_of_their_mean_size": 1.9}}}, {"quantity": "the segregation energy from the bulk, in eV for each guest, which favours the boundary if negative", "methods_and_checks": ["Plane-wave DFT, of one flat boundary in a small repeat, which r²SCAN relaxed from learned potentials' proposals. Clean, it has about 1.3 fΩ m² in r²SCAN. A resistance is from the Landauer transmission, and leaves out the perfect crystals' ballistic one. We found no usable measurement of what a known amount of an impurity adds to a boundary's resistance. On elemental metals' clean boundaries this method missed its lab check, as in earlier studies, since real polycrystals resisted up to several times as much. These energies haven't been compared with measurements."], "members": [{"member": "1.5 per nm²", "note": "The added resistance includes any change of the host's own form, which wasn't told apart from the guests' effect.", "r²SCAN": -1.22, "PBEsol": -1.24, "RPBE": -1.18}, {"member": "3.0 per nm²", "note": "The added resistance includes any change of the host's own form, which wasn't told apart from the guests' effect.", "r²SCAN": -1.06, "PBEsol": -1.11, "RPBE": -1.05}, {"member": "5.99 per nm²", "note": "The added resistance includes any change of the host's own form, which wasn't told apart from the guests' effect. Fewer than two of the independent searches ended on a form that r²SCAN puts within 0.03 J/m² of this one, so a lower one may well exist. The disturbed atoms spread over 12 Å, which leaves on average only 5 Å of undisturbed crystal between one boundary and the next, so thicker grains may give other values. In PBEsol: a crystal's potential in the slab strays from its bulk's by over 0.15 eV somewhere, so the slab may be too short.", "r²SCAN": -0.66, "PBEsol": -0.72, "RPBE": -0.66}], "agreement": {"margin": 0.1, "all methods": {"on_each_member's_sign": {"agree": 3, "disagree": 0}, "on_each_pair's_order": {"agree": 3, "disagree": 0}}, "PBEsol against r²SCAN": {"on_each_member's_sign": {"agree": 3, "disagree": 0}, "on_each_pair's_order": {"agree": 3, "disagree": 0}, "mean_difference": -0.0433, "mean_absolute_difference_as_percent_of_the_mean_size": 4.4, "mean_absolute_difference_in_changes_between_members_as_percent_of_their_mean_size": 7.1}, "RPBE against r²SCAN": {"on_each_member's_sign": {"agree": 3, "disagree": 0}, "on_each_pair's_order": {"agree": 3, "disagree": 0}, "mean_difference": 0.0167, "mean_absolute_difference_as_percent_of_the_mean_size": 1.7, "mean_absolute_difference_in_changes_between_members_as_percent_of_their_mean_size": 7.1}}}]}